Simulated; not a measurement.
{"formula": "LiZnPO4", "space_group": "Cc", "property": "relaxed structure and ground state", "method": {"name": "PBE+D3", "program": "dft", "in_general": "The crystal is relaxed with density functional theory in a plane-wave PAW code, using PBE+D3, with spin. That is PBE, a GGA functional, with the D3(BJ) correction for dispersion forces. DFT starts from a learned potential's guess (PET-MAD or PET-OMat) where that lies near the starting structure, and from the starting structure too where the guess goes far. A few collinear magnetic orders are tried wherever a moment survives, and the relaxation keeps the starting symmetry unless such an order lowers it. All this is at 0 K, for perfectly ordered crystals, without zero-point energy, spin–orbit coupling or a Hubbard U."}, "structure": {"cell": {"a": 17.312, "b": 9.749, "c": 17.077, "beta": 111.25}, "sites": [["Li", "4a", 0, 0.0361, 0], ["Li", "4a", 0.0266, 0.4349, 0.4985], ["Li", "4a", 0.0365, 0.3216, 0.7479], ["Li", "4a", 0.0676, 0.2087, 0.2488], ["Li", "4a", 0.2465, 0.2895, 0.9988], ["Li", "4a", 0.2802, 0.1892, 0.4986], ["Li", "4a", 0.287, 0.0726, 0.7483], ["Li", "4a", 0.3168, 0.4579, 0.2493], ["Zn", "4a", 0.1207, 0.2104, 0.6233], ["Zn", "4a", 0.1528, 0.3196, 0.1232], ["Zn", "4a", 0.1623, 0.434, 0.3725], ["Zn", "4a", 0.1876, 0.0375, 0.8722], ["Zn", "4a", 0.3712, 0.0388, 0.1226], ["Zn", "4a", 0.4021, 0.4275, 0.6238], ["Zn", "4a", 0.4098, 0.3129, 0.8726], ["Zn", "4a", 0.4407, 0.2103, 0.3727], ["P", "4a", 0.1882, 0.0349, 0.0605], ["P", "4a", 0.2163, 0.4336, 0.5625], ["P", "4a", 0.2211, 0.3154, 0.8096], ["P", "4a", 0.2518, 0.2128, 0.3111], ["P", "4a", 0.4361, 0.2863, 0.0605], ["P", "4a", 0.4678, 0.1841, 0.5624], ["P", "4a", 0.4729, 0.0661, 0.809], ["P", "4a", 0.4999, 0.4648, 0.3113], ["O", "4a", 0.014, 0.1918, 0.8256], ["O", "4a", 0.015, 0.2463, 0.6388], ["O", "4a", 0.0438, 0.4115, 0.0789], ["O", "4a", 0.052, 0.346, 0.3255], ["O", "4a", 0.0768, 0.0259, 0.2975], ["O", "4a", 0.1111, 0.027, 0.5734], ["O", "4a", 0.137, 0.3465, 0.5462], ["O", "4a", 0.146, 0.4133, 0.791], ["O", "4a", 0.172, 0.2462, 0.2344], ["O", "4a", 0.1734, 0.1911, 0.044], ["O", "4a", 0.2017, 0.4758, 0.9833], ["O", "4a", 0.205, 0.0315, 0.4855], ["O", "4a", 0.2067, 0.2164, 0.7344], ["O", "4a", 0.2316, 0.2248, 0.8879], ["O", "4a", 0.2338, 0.4686, 0.1389], ["O", "4a", 0.2398, 0.2783, 0.3892], ["O", "4a", 0.2635, 0.0559, 0.3258], ["O", "4a", 0.2663, 0.0062, 0.1403], ["O", "4a", 0.2923, 0.3381, 0.5792], ["O", "4a", 0.3005, 0.4028, 0.8266], ["O", "4a", 0.329, 0.2715, 0.2968], ["O", "4a", 0.3592, 0.2247, 0.0737], ["O", "4a", 0.3884, 0.0965, 0.5448], ["O", "4a", 0.3971, 0.1627, 0.7908], ["O", "4a", 0.4203, 0.5041, 0.7338], ["O", "4a", 0.4235, 0.4432, 0.0454], ["O", "4a", 0.4501, 0.2229, 0.983], ["O", "4a", 0.4575, 0.0335, 0.234], ["O", "4a", 0.4557, 0.2785, 0.4854], ["O", "4a", 0.4857, 0.0231, 0.3886], ["O", "4a", 0.4857, 0.4709, 0.8885], ["O", "4a", 0.4837, 0.2793, 0.6398]], "relaxed_in": "PBE+D3", "starting_structure": "a measured one from the Crystallography Open Database", "before_relaxation": {"space_group": "Cc", "cell": {"a": 17.266, "b": 9.738, "c": 17.092, "beta": 111.03}, "sites": [["Li", "4a", 0, 0.031, 0], ["Li", "4a", 0.0293, 0.44, 0.4989], ["Li", "4a", 0.0356, 0.319, 0.7464], ["Li", "4a", 0.0679, 0.215, 0.2484], ["Li", "4a", 0.2471, 0.285, 0.9992], ["Li", "4a", 0.2838, 0.191, 0.4938], ["Li", "4a", 0.2854, 0.071, 0.7476], ["Li", "4a", 0.3157, 0.46, 0.2483], ["Zn", "4a", 0.1221, 0.2136, 0.6281], ["Zn", "4a", 0.1544, 0.3172, 0.1271], ["Zn", "4a", 0.1615, 0.4375, 0.3762], ["Zn", "4a", 0.187, 0.0344, 0.8756], ["Zn", "4a", 0.3726, 0.036, 0.1266], ["Zn", "4a", 0.4036, 0.4303, 0.6276], ["Zn", "4a", 0.4088, 0.3107, 0.8759], ["Zn", "4a", 0.4402, 0.2149, 0.3765], ["P", "4a", 0.1895, 0.0307, 0.0626], ["P", "4a", 0.2177, 0.4367, 0.5641], ["P", "4a", 0.2205, 0.3113, 0.8123], ["P", "4a", 0.2504, 0.2164, 0.3139], ["P", "4a", 0.4376, 0.283, 0.0622], ["P", "4a", 0.4686, 0.188, 0.5646], ["P", "4a", 0.4713, 0.0624, 0.8121], ["P", "4a", 0.4988, 0.4687, 0.3136], ["O", "4a", 0.0114, 0.1869, 0.8271], ["O", "4a", 0.0153, 0.2495, 0.6387], ["O", "4a", 0.0448, 0.4043, 0.0798], ["O", "4a", 0.0503, 0.352, 0.3279], ["O", "4a", 0.0768, 0.0291, 0.3028], ["O", "4a", 0.1136, 0.0322, 0.5742], ["O", "4a", 0.1401, 0.3489, 0.5498], ["O", "4a", 0.1464, 0.4101, 0.7956], ["O", "4a", 0.1727, 0.2503, 0.2373], ["O", "4a", 0.1744, 0.1859, 0.0493], ["O", "4a", 0.2001, 0.472, 0.9823], ["O", "4a", 0.2051, 0.033, 0.4848], ["O", "4a", 0.2047, 0.2149, 0.737], ["O", "4a", 0.2314, 0.217, 0.8909], ["O", "4a", 0.2351, 0.465, 0.1395], ["O", "4a", 0.2383, 0.283, 0.3922], ["O", "4a", 0.2611, 0.0607, 0.3275], ["O", "4a", 0.2669, 0.0009, 0.141], ["O", "4a", 0.2934, 0.3449, 0.5796], ["O", "4a", 0.2993, 0.397, 0.8293], ["O", "4a", 0.328, 0.2743, 0.3016], ["O", "4a", 0.361, 0.2195, 0.0747], ["O", "4a", 0.391, 0.1002, 0.5491], ["O", "4a", 0.3967, 0.1595, 0.7953], ["O", "4a", 0.4207, 0.4997, 0.7369], ["O", "4a", 0.4252, 0.4388, 0.0495], ["O", "4a", 0.453, 0.226, 0.9884], ["O", "4a", 0.4561, 0.0346, 0.237], ["O", "4a", 0.4561, 0.277, 0.4912], ["O", "4a", 0.4825, 0.024, 0.3884], ["O", "4a", 0.4821, 0.473, 0.888], ["O", "4a", 0.4835, 0.2826, 0.6402]]}}, "values": {"volume_Å3_per_atom": 11.99, "density_g_per_cm3": 3.31, "formation_energy_eV_per_atom": -2.161, "band_gap_eV": 4.34, "least_direct_gap_eV": 4.37, "magnetic_order": "none"}, "measured": ["The calculation began from the structure of COD 1529902 (Comptes Rendus Hebdomadaires des Seances de l'Academie des Sciences, Serie C, Sciences Chimiques (1966-) 309 199 1989)."], "notes_on_the_results": {"notes": ["Relaxed LiZnPO₄: space group Cc, 112 atoms in the primitive cell, 11.99 Å³ per atom, 3.31 g/cm³", "Neighbours: Li1, Li2, Li5, Li6 and Li8 have 4 O at 1.91 to 2.01 Å [LiO₄ tetrahedron, angles 99 to 129°]. Li3, Li4 and Li7 have 4 O at 1.91 to 1.98 Å [LiO₄ tetrahedron, angles 103 to 116°]. Zn1, Zn2, Zn3, Zn4, Zn5, Zn6, Zn7 and Zn8 have 4 O at 1.94 to 1.99 Å [ZnO₄ tetrahedron, angles 100 to 128°]. P1, P2, P3, P4, P5, P6, P7 and P8 have 4 O at 1.55 to 1.56 Å. O1, O2, O3, O4, O5, O6, O7, O8, O9, O10, O11, O12, O13, O14, O15, O16, O17, O18, O19, O20, O21, O22, O23, O24, O25, O26, O27, O28, O29, O30, O31 and O32 have 1 P at 1.55 to 1.56 Å, 1 Li at 1.91 to 2.01 Å and 1 Zn at 1.94 to 1.99 Å. The shortest Li–Zn distance is 3.07 Å.", "Formation energy: −2.161 eV per atom, from bcc Li (space group Im-3m), hcp Zn (space group P6_3/mmc), black P (space group Cmce; measured enthalpies usually start from red P or else from white P, which lies higher) and O₂ molecules.", "Magnetism: no moments survive from a start with parallel spins.", "Band gap (PBE+D3): 4.34 eV, indirect, from a point near k = (0, 0.4, 0) to Γ. At their nearest, the two edges' k-points lie 0.26 Å⁻¹ apart. The least direct gap is 4.37 eV, at Γ. Here k is in the reciprocal axes of the conventional cell."]}, "run_times": {"this_calculation": ["The learned potential PET-MAD, first guess at the structure, which DFT may not use (112 atoms): 46 s on 4 vCPUs (AMD EPYC).", "PBE+D3 single point, 2 runs (112 atoms): 62 s (15 k-points, spin-polarised) and 74 s (32 k-points) on 16 vCPUs (Intel Xeon).", "PBE+D3 relaxation (112 atoms, 15 k-points, 6 steps): 55 s on 16 vCPUs (AMD EPYC).", "PBE+D3 single point with band energies, 2 runs (112 atoms, 15 k-points): 51 s (bands at 13 k-points) and 85 s (bands at 33 k-points) on 16 vCPUs (AMD EPYC).", "s-dftd3, D3 dispersion energies at several volumes (112 atoms): 2 s on 4 vCPUs (AMD EPYC).", "Together these used 90 vCPU-minutes."]}}